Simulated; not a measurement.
{"formula": "CaRu(PO4)2", "space_group": "C2/m", "property": "magnetic ground state among collinear orders", "method": {"name": "r²SCAN", "program": "dft", "known_error": "On insulators without a U in our tests, it told rightly whether a magnet has a net moment or is an antiferromagnet in 124 of 135, missed measured ordered moments by 0.4 μB on average, and gave an order to 9 of 22 that really have none. Its competing phases and elements may have used one too. Put on one zero, their energies agreed within 0.13 meV per atom in nine of ten, but about one magnetic run in fifty ended in another state."}, "notes": ["The moments are spins alone, and a site's is that within a sphere whose radius is about 0.4 of its atom's shortest bond. That holds only a third to three quarters of a 4d or 5d ion's spin.", "A label such as O1 counts that element's sites, in the structure's order."], "caution": "Some of these results are doubtful; see the notes after them.", "values": {"magnetic_order": "antiferromagnetic", "kind_of_order_is_decided_in_this_method": true, "net_moment_μB_per_formula_unit": 0.0, "site_moments_μB": {"Ru": [1.09, -1.09], "O1": [0.09, -0.09], "O3": [0.03, -0.03]}, "list_of_orders": [{"order": "the ground state's order (spins opposed in half of the Ru–Ru pairs at 4.74 Å and none at 7.04 Å)", "energy_meV_per_magnetic_atom": -9.9}, {"order": "spins opposed in half of the Ru–Ru pairs at 4.74 Å and all at 7.04 Å", "energy_meV_per_magnetic_atom": -9.9}, {"order": "spins opposed in all of the Ru–Ru pairs at 4.74 Å and all at 7.04 Å", "energy_meV_per_magnetic_atom": -8.3}, {"order": "spins opposed in all of the Ru–Ru pairs at 4.74 Å and none at 7.04 Å", "energy_meV_per_magnetic_atom": -8.2}, {"order": "parallel spins", "energy_meV_per_magnetic_atom": 0}]}, "structure": {"cell": {"a": 7.902, "b": 5.249, "c": 7.035, "beta": 92.2}, "sites": [["Ca", "2a", 0, 0, 0], ["Ru", "2c", 0, 0, 0.5], ["P", "4i", 0.3627, 0, 0.722], ["O", "4i", 0.243, 0, 0.5436], ["O", "4i", 0.2828, 0, 0.9115], ["O", "8j", 0.0243, 0.2564, 0.2899]], "relaxed_in": "r²SCAN", "starting_structure": "a calculated one from the Open Quantum Materials Database"}, "ground_state": {"method": "r²SCAN", "program": "dft", "energy_above_hull_meV_per_atom": 17}, "notes_on_the_results": {"notes": ["By their coarse meshes of k-points, the list's energies can be several meV off.", "Spins are opposed in half of the Ru–Ru pairs at 4.74 Å and in all at 5.25 Å. The spins form alternating (110) layers, 4.4 Å apart.", "This is the lowest state found from seven collinear starts. The list's distances and energies, per Ru, are from rougher runs with fewer k-points, on the structure relaxed from parallel spins. With the two compared states relaxed and with the full k-points, this state lies 10.2 meV per Ru below parallel spins. The list leaves out further states, from 0.0 up.", "Without a U, the gap in r²SCAN of a compound with moments on an open d shell can be several times too narrow.", "The ground state leaves out spin–orbit coupling, which is strong on Ru, and can change or remove the moments, and with them the order and any gap."]}}